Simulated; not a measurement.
{"formula": "CsReF6", "space_group": "R-3", "property": "Bader charges", "method": {"name": "r²SCAN, with Bader's analysis of the density", "program": "our DFT code", "known_error": "In our tests on over 100 crystals, our DFT code's and VASP's mean charges of an element differed by 0.01 e in the median, and by about 0.3 e at most, in perchlorates, where our DFT code's match a calculation with all the electrons."}, "notes": ["A Bader charge is not an oxidation state: in a salt it's usually smaller, and in an alloy it also counts how the atoms share the space.", "Our own script averages the atoms' charges, and gives any maximum of the density on a bond between two like atoms of a non-metal or metalloid to those atoms.", "The values leave out spin–orbit coupling.", "The remaining notes are on the crystal's structure and ground state.", "The magnetic orders were compared without spin–orbit coupling, which is strong on Re, and can change which is lowest.", "r²SCAN can choose the wrong magnetic order, or give one to a crystal that really has none."], "caution": "The crystal's structure or ground state is in some doubt; see the notes after the results.", "values": {"mean_charges_e": {"Cs": 0.96, "Re": 2.93, "F": -0.65}, "mean_basin_volumes_Å3": {"Cs": 35.5, "Re": 10.1, "F": 16.3}}, "structure": {"cell": {"a": 7.857, "c": 8.057}, "sites": [["Cs", "3a", 0, 0, 0], ["Re", "3b", 0, 0, 0.5], ["F", "18f", 0.0501, 0.2146, 0.639]], "relaxed_in": "r²SCAN", "starting_structure": "a measured one from the Crystallography Open Database"}, "ground_state": {"method": "r²SCAN", "program": "our DFT code", "energy_above_hull_meV_per_atom": 0, "magnetic_order": "ferromagnetic", "kind_of_order_is_decided_in_this_method": false}, "notes_on_the_results": {"notes": ["The remaining notes are on the crystal's structure and ground state.", "The magnetic order is undecided, since the lowest states are too close to rank with confidence.", "A distortion to a lower symmetry strains the crystal by up to 2.9% and shifts atoms by up to 0.09 Å, which is averaged out in the structure that is given.", "Without a U, the gap in r²SCAN of a compound with moments on an open d shell can be several times too narrow."]}, "run_times": {"this_property": ["Our DFT code, r²SCAN single point with Bader charges (8 atoms, 320 k-points, spin-polarised): 28 s on 16 vCPUs (AMD EPYC)."]}}